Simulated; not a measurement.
{"formula": "Sr3Pt4Ga4", "space_group": "Immm", "property": "orbital make-up of the electronic states", "method": {"name": "r²SCAN, with Löwdin's projections of the states", "program": "our DFT code", "known_error": "In our tests on 61 crystals, our DFT code and VASP agreed within 0.05 eV on a centre and 1 point on a share nine times in ten, but another choice of orbitals often changes a share by 10 to 60% of itself, and typically moves a centre by 0.1 eV, or by 0.3 for an early metal's d and 0.7 for a metal's p."}, "notes": ["Our DFT code projects the states on free atoms' orbitals, made orthogonal by Löwdin's method, and our own script averages over energy, so counts and shares are approximate.", "A shell's centre is the mean energy of the middle 80% of its filled states, over all its element's atoms, and its marks are the means around their 10% and 90% points. Its count includes its share of the bonds, so a formally empty shell has one too.", "Energies are from the Fermi level, and states are counted down to −12 eV, or −17 for Ga 4s and Ga 4p. A shell may have gaps between its marks, so its centre is a mean and needn't be a level. Weight in a distant band can pull a mark far out, and the centre too.", "Densities of states are of both spins, and are converged to about 5%, except beside narrow peaks and in dips. Those at the Fermi level are averaged over about 0.1 eV, so beside a steep edge they take in its tail.", "The rest of the states lies in shells that aren't named, such as most elements' outer s, or in no orbital, as between the atoms. Most metals' empty p shells aren't projected on, so their neighbours' counts and shares take in part of that weight.", "The empty d shell of Sr is projected on for the shares, and not for the counts.", "The d shell of Sr is wide enough to take in part of the neighbours' states, so its weight at the Fermi level can be too high.", "These states are calculated without spin–orbit coupling, which would split Pt 5d."], "values": {"filled_shells": {"Pt 5d": {"electrons_per_atom": 9.2, "centre_eV": -3.32, "lower_mark_eV": -4.7, "upper_mark_eV": -1.9}, "Ga 4s": {"electrons_per_atom": 1.4, "centre_eV": -6.51, "lower_mark_eV": -8.6, "upper_mark_eV": -1.5}, "Ga 4p": {"electrons_per_atom": 2.3, "centre_eV": -2.97, "lower_mark_eV": -6.0, "upper_mark_eV": -0.3}}, "states_at_the_fermi_level_per_eV_per_atom": 0.5, "mean_states_per_eV_per_atom_in_ranges_from_the_fermi_level": {"−1.5 to 0 eV": 0.4, "−0.3 to 0 eV": 0.49, "0 to 0.3 eV": 0.51, "0 to 1.5 eV": 0.5}, "shares_at_the_fermi_level_percent": {"Ga 4p": 43, "Sr 4d": 20, "Pt 5d": 20, "Ga 4s": 5, "the rest": 11}, "states_at_the_fermi_level_per_eV_per_atom_of_its_element": {"Sr 4d": 0.37, "Pt 5d": 0.28, "Ga 4s": 0.071, "Ga 4p": 0.59}}, "structure": {"cell": {"a": 4.451, "b": 4.332, "c": 25.375}, "sites": [["Sr", "2a", 0, 0, 0], ["Sr", "4j", 0.5, 0, 0.3529], ["Pt", "4i", 0, 0, 0.4468], ["Pt", "4j", 0.5, 0, 0.1989], ["Ga", "4i", 0, 0, 0.2482], ["Ga", "4j", 0.5, 0, 0.1007]], "relaxed_in": "r²SCAN", "starting_structure": "a calculated one from the Alexandria database"}, "ground_state": {"method": "r²SCAN", "program": "our DFT code", "energy_above_hull_meV_per_atom": 21, "magnetic_order": "none"}, "notes_on_the_results": {"notes": ["Within 1.5 eV of the Fermi level the density of states, per eV and atom and averaged over about 0.1 eV, is highest (0.58) at +1.00 eV. Within 1.5 eV of the Fermi level it is lowest (0.32) at the lower end of that range."]}, "run_times": {"this_property": ["Our DFT code, r²SCAN single point with density of states, 2 runs (11 atoms, 8×8×8 k-mesh, 15×15×15 k-mesh for the density of states): 56 to 60 s each on 16 vCPUs (AMD EPYC).", "Of these, the runs added for the analysis of the shells (methods run: r²SCAN) used 15 vCPU-minutes.", "Of these, the runs added for the analysis of the Fermi level (methods run: r²SCAN) used 16 vCPU-minutes.", "A calculation may also rest on runs that weren't added for it."]}}